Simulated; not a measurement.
{"material": "amorphous NbScO₄ on GaN", "family": "amorphous insulators on GaN and silicon carbide", "design": {"channel": "GaN", "host": "Sc", "guest": "Nb", "share": 0.5, "nitrogen": 0}, "what": "one periodic stack of amorphous NbScO₄ and GaN(0001), with two interfaces", "formula": "Ga120Nb18Sc18H18N120O81", "method": "Quenched from the melt with the learned potential PET-MAD, and partly relaxed in r²SCAN with the channel's inner planes held. The barriers use this stack's line-up, HSE06 edges for the channel, and dielectric-dependent PBE0 edges for the vibrating glass. The channel is two mirrored halves, whose backs are capped with hydrogen and face each other across a gap.", "check_against_measurements": {"summary": "Barriers for holes were compared with 18 photoemission values from three groups, mostly of simple oxides on GaN. A change of insulator within one group's values was 0.63 eV off, against 1.03 eV for predicting no change, but among the metal oxides alone it was hardly better than predicting no change. Barriers for electrons failed the same check (1.6 eV off, no better than no change), and oxynitrides, the interface's own dipole and the other properties are unchecked.", "properties": {"barrier for holes": {"bar": "missed, with an error in a change of 0.63 eV, where 0.5 was allowed and predicting no change gives 1.03", "least_change_taken_as_resolved": "0.65 eV"}}, "failed": {"barrier for electrons": "an error in a change of 1.63 eV, against a bar of 0.50 and 1.60 for predicting no change"}}, "known_limit": "Against 12 measured cases on GaN and SiC, ten of this method's conduction edges were within about 0.8 eV, as often high as low. MgO's was about 3 eV too low, and that of an oxide of Al and Ti 1.5 eV too high. So a change in the barrier for electrons between insulators was no better than predicting none.", "caveats": ["By our own rule, a cell is partly crystallised if its cations' strongest Bragg peak is over half a perfect crystal's. Glassy ones have 0.15 to 0.4 of it, and some lie between.", "The hybrid's gaps of these glasses can miss those of real films by about 2 eV either way. Silica's is 9.9 eV against a measured 8.9 (Afanas'ev and Stesmans, 2000), and MgO's barriers on GaN are 2.3 eV for holes and 0.1 for electrons, against a measured 1.2 and 2.8 (Supardan and colleagues, 2019)."], "quench_ps": 13.8, "partly_crystallised": false, "strongest_bragg_peak_of_the_cations": 0.222, "barriers_ev": {"electrons": 0.881, "holes": 1.495}, "r2scan_gap_at_one_k_point_ev": 2.395, "largest_force_left_ev_angstrom": 0.093, "structure_from_learned_potential": {"lattice_angstrom": [[9.567, 5.524, 0.0], [-9.567, 5.524, 0.0], [0.0, 0.0, 46.798]], "sites_fractional": [["Ga", 0.9994, 0.5017, 0.5985], ["Ga", 0.1643, 0.8355, 0.6011], ["Ga", 0.9966, 0.9994, 0.6], ["Ga", 0.1673, 0.3363, 0.5977], ["Ga", 0.3338, 0.6692, 0.5996], ["Ga", 0.3269, 0.1684, 0.6006], ["Ga", 0.4979, 0.5044, 0.6002], ["Ga", 0.666, 0.8369, 0.5986], ["Ga", 0.4947, 0.001, 0.6008], ["Ga", 0.6595, 0.3299, 0.5975], ["Ga", 0.8319, 0.6725, 0.598], ["Ga", 0.8368, 0.1694, 0.6005], ["N", 0.1655, 0.6686, 0.5868], ["N", 0.3314, 0.0036, 0.5865], ["N", 0.1624, 0.1661, 0.5856], ["N", 0.3328, 0.5046, 0.5849], ["N", 0.4992, 0.8378, 0.5858], ["N", 0.4952, 0.334, 0.586], ["N", 0.6646, 0.67, 0.5857], ["N", 0.8323, 0.0023, 0.5857], ["N", 0.6661, 0.1652, 0.587], ["N", 0.8301, 0.5001, 0.5863], ["N", 0.9987, 0.8348, 0.5853], ["N", 0.9988, 0.3365, 0.5853], ["Ga", 0.167, 0.6675, 0.5445], ["Ga", 0.3332, 0.0006, 0.5447], ["Ga", 0.1662, 0.166, 0.5441], ["Ga", 0.3336, 0.5011, 0.5438], ["Ga", 0.4999, 0.8342, 0.5442], ["Ga", 0.4984, 0.3332, 0.5442], ["Ga", 0.666, 0.6669, 0.544], ["Ga", 0.8337, 0.0004, 0.5441], ["Ga", 0.6666, 0.1654, 0.5445], ["Ga", 0.8331, 0.5001, 0.5439], ["Ga", 0.0005, 0.834, 0.544], ["Ga", 0.9996, 0.3334, 0.5438], ["N", 0.0, 0.5, 0.5304], ["N", 0.1667, 0.8333, 0.5304], ["N", 0.0, 0.0, 0.5304], ["N", 0.1667, 0.3333, 0.5304], ["N", 0.3333, 0.6667, 0.5304], ["N", 0.3333, 0.1667, 0.5304], ["N", 0.5, 0.5, 0.5304], ["N", 0.6667, 0.8333, 0.5304], ["N", 0.5, 0.0, 0.5304], ["N", 0.6667, 0.3333, 0.5304], ["N", 0.8333, 0.6667, 0.5304], ["N", 0.8333, 0.1667, 0.5304], ["Ga", 0.0, 0.5, 0.4886], ["Ga", 0.1667, 0.8333, 0.4886], ["Ga", 0.0, 0.0, 0.4886], ["Ga", 0.1667, 0.3333, 0.4886], ["Ga", 0.3333, 0.6667, 0.4886], ["Ga", 0.3333, 0.1667, 0.4886], ["Ga", 0.5, 0.5, 0.4886], ["Ga", 0.6667, 0.8333, 0.4886], ["Ga", 0.5, 0.0, 0.4886], ["Ga", 0.6667, 0.3333, 0.4886], ["Ga", 0.8333, 0.6667, 0.4886], ["Ga", 0.8333, 0.1667, 0.4886], ["N", 0.1667, 0.6667, 0.4749], ["N", 0.3333, 1.0, 0.4749], ["N", 0.1667, 0.1667, 0.4749], ["N", 0.3333, 0.5, 0.4749], ["N", 0.5, 0.8333, 0.4749], ["N", 0.5, 0.3333, 0.4749], ["N", 0.6667, 0.6667, 0.4749], ["N", 0.8333, 1.0, 0.4749], ["N", 0.6667, 0.1667, 0.4749], ["N", 0.8333, 0.5, 0.4749], ["N", 0.0, 0.8333, 0.4749], ["N", 1.0, 0.3333, 0.4749], ["Ga", 0.1667, 0.6667, 0.4331], ["Ga", 0.3333, 1.0, 0.4331], ["Ga", 0.1667, 0.1667, 0.4331], ["Ga", 0.3333, 0.5, 0.4331], ["Ga", 0.5, 0.8333, 0.4331], ["Ga", 0.5, 0.3333, 0.4331], ["Ga", 0.6667, 0.6667, 0.4331], ["Ga", 0.8333, 1.0, 0.4331], ["Ga", 0.6667, 0.1667, 0.4331], ["Ga", 0.8333, 0.5, 0.4331], ["Ga", 0.0, 0.8333, 0.4331], ["Ga", 1.0, 0.3333, 0.4331], ["N", 0.0, 0.5, 0.4194], ["N", 0.1667, 0.8333, 0.4194], ["N", 0.0, 0.0, 0.4194], ["N", 0.1667, 0.3333, 0.4194], ["N", 0.3333, 0.6667, 0.4194], ["N", 0.3333, 0.1667, 0.4194], ["N", 0.5, 0.5, 0.4194], ["N", 0.6667, 0.8333, 0.4194], ["N", 0.5, 0.0, 0.4194], ["N", 0.6667, 0.3333, 0.4194], ["N", 0.8333, 0.6667, 0.4194], ["N", 0.8333, 0.1667, 0.4194], ["Ga", 0.0, 0.5, 0.3776], ["Ga", 0.1667, 0.8333, 0.3776], ["Ga", 0.0, 0.0, 0.3776], ["Ga", 0.1667, 0.3333, 0.3776], ["Ga", 0.3333, 0.6667, 0.3776], ["Ga", 0.3333, 0.1667, 0.3776], ["Ga", 0.5, 0.5, 0.3776], ["Ga", 0.6667, 0.8333, 0.3776], ["Ga", 0.5, 0.0, 0.3776], ["Ga", 0.6667, 0.3333, 0.3776], ["Ga", 0.8333, 0.6667, 0.3776], ["Ga", 0.8333, 0.1667, 0.3776], ["N", 0.1667, 0.6667, 0.3639], ["N", 0.3333, 1.0, 0.3639], ["N", 0.1667, 0.1667, 0.3639], ["N", 0.3333, 0.5, 0.3639], ["N", 0.5, 0.8333, 0.3639], ["N", 0.5, 0.3333, 0.3639], ["N", 0.6667, 0.6667, 0.3639], ["N", 0.8333, 1.0, 0.3639], ["N", 0.6667, 0.1667, 0.3639], ["N", 0.8333, 0.5, 0.3639], ["N", 0.0, 0.8333, 0.3639], ["N", 1.0, 0.3333, 0.3639], ["H", 0.3333, 1.0, 0.3421], ["H", 0.1667, 0.1667, 0.3421], ["H", 0.3333, 0.5, 0.3421], ["H", 0.5, 0.8333, 0.3421], ["H", 0.6667, 0.6667, 0.3421], ["H", 0.6667, 0.1667, 0.3421], ["H", 0.8333, 0.5, 0.3421], ["H", 0.0, 0.8333, 0.3421], ["H", 1.0, 0.3333, 0.3421], ["Ga", 0.0023, 0.5, 0.0008], ["Ga", 0.1683, 0.8309, 0.999], ["Ga", 0.0022, 0.9987, 0.9995], ["Ga", 0.1687, 0.3338, 0.9993], ["Ga", 0.3377, 0.668, 0.9994], ["Ga", 0.3332, 0.166, 0.9988], ["Ga", 0.5014, 0.5007, 0.9997], ["Ga", 0.6713, 0.8347, 0.0011], ["Ga", 0.5003, 0.9973, 0.9997], ["Ga", 0.6656, 0.3292, 0.0018], ["Ga", 0.8367, 0.6616, 0.9994], ["Ga", 0.8367, 0.1648, 0.0006], ["N", 0.1704, 0.6671, 0.0134], ["N", 0.3329, 0.9991, 0.0132], ["N", 0.1676, 0.1662, 0.0132], ["N", 0.3345, 0.5013, 0.0136], ["N", 0.503, 0.8335, 0.014], ["N", 0.4986, 0.3329, 0.0137], ["N", 0.6714, 0.6654, 0.0131], ["N", 0.8377, 0.9992, 0.0145], ["N", 0.6679, 0.1619, 0.0139], ["N", 0.8333, 0.4952, 0.0143], ["N", 0.002, 0.8307, 0.0129], ["N", 0.0024, 0.3336, 0.014], ["Ga", 0.1677, 0.6671, 0.0552], ["Ga", 0.3331, 0.0001, 0.0549], ["Ga", 0.1669, 0.1667, 0.0549], ["Ga", 0.3333, 0.5003, 0.0551], ["Ga", 0.5003, 0.8335, 0.0554], ["Ga", 0.4991, 0.3332, 0.0553], ["Ga", 0.6674, 0.6662, 0.0551], ["Ga", 0.8343, 0.0, 0.0557], ["Ga", 0.6668, 0.1654, 0.0555], ["Ga", 0.8334, 0.4995, 0.0557], ["Ga", 0.0004, 0.8331, 0.0549], ["Ga", 0.0006, 0.3333, 0.0554], ["N", 0.0, 0.5, 0.0692], ["N", 0.1667, 0.8333, 0.0692], ["N", 0.0, 0.0, 0.0692], ["N", 0.1667, 0.3333, 0.0692], ["N", 0.3333, 0.6667, 0.0692], ["N", 0.3333, 0.1667, 0.0692], ["N", 0.5, 0.5, 0.0692], ["N", 0.6667, 0.8333, 0.0692], ["N", 0.5, 0.0, 0.0692], ["N", 0.6667, 0.3333, 0.0692], ["N", 0.8333, 0.6667, 0.0692], ["N", 0.8333, 0.1667, 0.0692], ["Ga", 0.0, 0.5, 0.111], ["Ga", 0.1667, 0.8333, 0.111], ["Ga", 0.0, 0.0, 0.111], ["Ga", 0.1667, 0.3333, 0.111], ["Ga", 0.3333, 0.6667, 0.111], ["Ga", 0.3333, 0.1667, 0.111], ["Ga", 0.5, 0.5, 0.111], ["Ga", 0.6667, 0.8333, 0.111], ["Ga", 0.5, 0.0, 0.111], ["Ga", 0.6667, 0.3333, 0.111], ["Ga", 0.8333, 0.6667, 0.111], ["Ga", 0.8333, 0.1667, 0.111], ["N", 0.1667, 0.6667, 0.1247], ["N", 0.3333, 1.0, 0.1247], ["N", 0.1667, 0.1667, 0.1247], ["N", 0.3333, 0.5, 0.1247], ["N", 0.5, 0.8333, 0.1247], ["N", 0.5, 0.3333, 0.1247], ["N", 0.6667, 0.6667, 0.1247], ["N", 0.8333, 1.0, 0.1247], ["N", 0.6667, 0.1667, 0.1247], ["N", 0.8333, 0.5, 0.1247], ["N", 0.0, 0.8333, 0.1247], ["N", 1.0, 0.3333, 0.1247], ["Ga", 0.1667, 0.6667, 0.1665], ["Ga", 0.3333, 1.0, 0.1665], ["Ga", 0.1667, 0.1667, 0.1665], ["Ga", 0.3333, 0.5, 0.1665], ["Ga", 0.5, 0.8333, 0.1665], ["Ga", 0.5, 0.3333, 0.1665], ["Ga", 0.6667, 0.6667, 0.1665], ["Ga", 0.8333, 1.0, 0.1665], ["Ga", 0.6667, 0.1667, 0.1665], ["Ga", 0.8333, 0.5, 0.1665], ["Ga", 0.0, 0.8333, 0.1665], ["Ga", 1.0, 0.3333, 0.1665], ["N", 0.0, 0.5, 0.1802], ["N", 0.1667, 0.8333, 0.1802], ["N", 0.0, 0.0, 0.1802], ["N", 0.1667, 0.3333, 0.1802], ["N", 0.3333, 0.6667, 0.1802], ["N", 0.3333, 0.1667, 0.1802], ["N", 0.5, 0.5, 0.1802], ["N", 0.6667, 0.8333, 0.1802], ["N", 0.5, 0.0, 0.1802], ["N", 0.6667, 0.3333, 0.1802], ["N", 0.8333, 0.6667, 0.1802], ["N", 0.8333, 0.1667, 0.1802], ["Ga", 0.0, 0.5, 0.222], ["Ga", 0.1667, 0.8333, 0.222], ["Ga", 0.0, 0.0, 0.222], ["Ga", 0.1667, 0.3333, 0.222], ["Ga", 0.3333, 0.6667, 0.222], ["Ga", 0.3333, 0.1667, 0.222], ["Ga", 0.5, 0.5, 0.222], ["Ga", 0.6667, 0.8333, 0.222], ["Ga", 0.5, 0.0, 0.222], ["Ga", 0.6667, 0.3333, 0.222], ["Ga", 0.8333, 0.6667, 0.222], ["Ga", 0.8333, 0.1667, 0.222], ["N", 0.1667, 0.6667, 0.2357], ["N", 0.3333, 1.0, 0.2357], ["N", 0.1667, 0.1667, 0.2357], ["N", 0.3333, 0.5, 0.2357], ["N", 0.5, 0.8333, 0.2357], ["N", 0.5, 0.3333, 0.2357], ["N", 0.6667, 0.6667, 0.2357], ["N", 0.8333, 1.0, 0.2357], ["N", 0.6667, 0.1667, 0.2357], ["N", 0.8333, 0.5, 0.2357], ["N", 0.0, 0.8333, 0.2357], ["N", 1.0, 0.3333, 0.2357], ["H", 0.3333, 1.0, 0.2575], ["H", 0.1667, 0.1667, 0.2575], ["H", 0.3333, 0.5, 0.2575], ["H", 0.5, 0.8333, 0.2575], ["H", 0.6667, 0.6667, 0.2575], ["H", 0.6667, 0.1667, 0.2575], ["H", 0.8333, 0.5, 0.2575], ["H", 0.0, 0.8333, 0.2575], ["H", 1.0, 0.3333, 0.2575], ["O", 0.6452, 0.9403, 0.8024], ["O", 0.7897, 0.8785, 0.6994], ["Nb", 0.5115, 0.8482, 0.6594], ["O", 0.1324, 0.3174, 0.8036], ["Sc", 0.9053, 0.4322, 0.7636], ["O", 0.1554, 0.0327, 0.7465], ["O", 0.4595, 0.2665, 0.7455], ["Nb", 0.5395, 0.7491, 0.8033], ["O", 0.8795, 0.182, 0.6392], ["O", 0.4233, 0.5255, 0.8061], ["Sc", 0.3374, 0.3567, 0.9349], ["O", 0.0621, 0.4364, 0.742], ["O", 0.8544, 0.2321, 0.7888], ["O", 0.3658, 0.7077, 0.6385], ["Sc", 0.6195, 0.3837, 0.7175], ["O", 0.6726, 0.0296, 0.6799], ["O", 0.6906, 0.3532, 0.868], ["O", 0.6864, 0.0038, 0.739], ["O", 0.9623, 0.0201, 0.8029], ["Nb", 0.3079, 0.3735, 0.8314], ["Nb", 0.9649, 0.9476, 0.72], ["O", 0.4996, 0.7227, 0.7651], ["O", 0.1694, 0.8176, 0.9585], ["O", 0.7842, 0.8841, 0.8557], ["Sc", 0.4513, 0.4167, 0.7706], ["O", 0.1456, 0.368, 0.9046], ["Nb", 0.5064, 0.1666, 0.9374], ["O", 0.6815, 0.8449, 0.9619], ["O", 0.5653, 0.1731, 0.7027], ["Sc", 0.1293, 0.9667, 0.6634], ["O", 0.2125, 0.174, 0.9108], ["O", 0.7806, 0.5793, 0.9075], ["O", 0.1736, 0.6578, 0.9143], ["O", 0.6529, 0.0335, 0.8695], ["Sc", 0.3455, 0.3718, 0.6617], ["O", 0.9711, 0.9768, 0.9028], ["O", 0.0103, 0.7796, 0.9121], ["Nb", 0.9535, 0.598, 0.9315], ["O", 0.8157, 0.8436, 0.7527], ["O", 0.7001, 0.7316, 0.8056], ["Sc", 0.0306, 0.3476, 0.6602], ["O", 0.0419, 0.0976, 0.6931], ["O", 0.3152, 0.1751, 0.6407], ["O", 0.4514, 0.79, 0.9055], ["Sc", 0.1394, 0.9814, 0.9313], ["O", 0.8208, 0.6513, 0.6378], ["Nb", 0.8497, 0.7675, 0.8882], ["O", 0.9999, 0.9864, 0.9598], ["O", 0.1536, 0.8453, 0.6391], ["Sc", 0.619, 0.7745, 0.7272], ["O", 0.9802, 0.9825, 0.6391], ["Sc", 0.2809, 0.5658, 0.8893], ["O", 0.4227, 0.5319, 0.9077], ["Nb", 0.773, 0.6453, 0.7678], ["O", 0.3277, 0.1642, 0.9587], ["O", 0.8784, 0.5883, 0.7489], ["O", 0.6266, 0.1551, 0.9137], ["Sc", 0.5291, 0.6881, 0.9376], ["O", 0.1433, 0.1958, 0.8529], ["O", 0.443, 0.377, 0.8567], ["Nb", 0.612, 0.8596, 0.8736], ["O", 0.4883, 0.514, 0.9608], ["O", 0.7506, 0.3028, 0.7379], ["O", 0.9925, 0.4962, 0.8043], ["Sc", 0.8419, 0.9932, 0.9382], ["O", 0.4843, 0.0012, 0.6415], ["O", 0.1768, 0.3501, 0.6365], ["O", 0.7947, 0.4897, 0.6908], ["O", 0.9743, 0.484, 0.6405], ["Nb", 0.7201, 0.1473, 0.7132], ["O", 0.1945, 0.3931, 0.6905], ["Nb", 0.3196, 0.8197, 0.9331], ["O", 0.3289, 0.9819, 0.9168], ["O", 0.2495, 0.3339, 0.7486], ["O", 0.0133, 0.503, 0.9613], ["O", 0.8619, 0.6296, 0.9614], ["O", 0.7049, 0.8116, 0.9078], ["O", 0.9818, 0.1342, 0.7476], ["O", 0.4911, 0.7637, 0.6944], ["Nb", 0.073, 0.1791, 0.8889], ["O", 0.4843, 0.342, 0.6855], ["Nb", 0.9848, 0.3381, 0.8173], ["O", 0.3804, 0.9641, 0.747], ["Nb", 0.8119, 0.4952, 0.653], ["O", 0.3013, 0.0402, 0.6907], ["O", 0.6133, 0.5766, 0.7377], ["Nb", 0.3388, 0.0777, 0.7309], ["O", 0.4692, 0.9901, 0.9603], ["Sc", 0.8497, 0.0147, 0.6643], ["O", 0.6577, 0.3275, 0.6386], ["O", 0.0219, 0.8466, 0.7003], ["Nb", 0.1011, 0.3126, 0.725], ["Nb", 0.889, 0.8506, 0.8229], ["O", 0.3686, 0.7064, 0.9598], ["O", 0.8994, 0.4215, 0.9132], ["Sc", 0.0016, 0.3346, 0.939], ["Sc", 0.7839, 0.2459, 0.8854], ["O", 0.6492, 0.4825, 0.7858], ["O", 0.4853, 0.5067, 0.6383], ["O", 0.8989, 0.161, 0.908], ["O", 0.9261, 0.2803, 0.8543], ["O", 0.9276, 0.7484, 0.7971], ["O", 0.6314, 0.2879, 0.9638], ["O", 0.4807, 0.7507, 0.8452], ["O", 0.3243, 0.258, 0.7995], ["O", 0.5031, 0.3255, 0.9148], ["Sc", 0.8055, 0.0371, 0.7749], ["Sc", 0.1429, 0.1635, 0.7778], ["O", 0.8629, 0.1623, 0.9618], ["O", 0.242, 0.4806, 0.8505], ["O", 0.6677, 0.8613, 0.6391], ["O", 0.1737, 0.3428, 0.96], ["Sc", 0.4701, 0.1684, 0.6647], ["Nb", 0.6043, 0.4403, 0.8818], ["O", 0.9735, 0.8187, 0.8552], ["O", 0.9116, 0.2481, 0.6985], ["O", 0.6895, 0.6278, 0.8657]]}, "structure_after_r2scan": {"lattice_angstrom": [[9.567, 5.524, 0.0], [-9.567, 5.524, 0.0], [0.0, 0.0, 46.798]], "sites_fractional": [["Ga", 0.0016, 0.5001, 0.5986], ["Ga", 0.1659, 0.8345, 0.6011], ["Ga", 0.9987, 0.9987, 0.6011], ["Ga", 0.1695, 0.3349, 0.5978], ["Ga", 0.3359, 0.6682, 0.5998], ["Ga", 0.3293, 0.1662, 0.6008], ["Ga", 0.4993, 0.5019, 0.6003], ["Ga", 0.668, 0.8357, 0.5989], ["Ga", 0.4968, 0.9985, 0.6013], ["Ga", 0.6614, 0.3285, 0.5977], ["Ga", 0.8335, 0.6705, 0.5984], ["Ga", 0.8388, 0.1681, 0.6009], ["N", 0.1673, 0.6674, 0.5869], ["N", 0.3338, 0.0019, 0.5866], ["N", 0.1645, 0.1645, 0.586], ["N", 0.3347, 0.5036, 0.5851], ["N", 0.5015, 0.8363, 0.5859], ["N", 0.4971, 0.3321, 0.586], ["N", 0.6665, 0.6686, 0.586], ["N", 0.8348, 0.0013, 0.5861], ["N", 0.6681, 0.1639, 0.5871], ["N", 0.8323, 0.4989, 0.5864], ["N", 0.9996, 0.834, 0.5857], ["N", 0.0008, 0.335, 0.5855], ["Ga", 0.1673, 0.6674, 0.5446], ["Ga", 0.3337, 0.0006, 0.5448], ["Ga", 0.1663, 0.1657, 0.5444], ["Ga", 0.3338, 0.501, 0.544], ["Ga", 0.5003, 0.8341, 0.5443], ["Ga", 0.4986, 0.3329, 0.5443], ["Ga", 0.6662, 0.6669, 0.5442], ["Ga", 0.8341, 0.0004, 0.5444], ["Ga", 0.6668, 0.1652, 0.5447], ["Ga", 0.8334, 0.5, 0.544], ["Ga", 0.0005, 0.8342, 0.5443], ["Ga", 0.9999, 0.3332, 0.544], ["N", 0.0, 0.5, 0.5304], ["N", 0.1667, 0.8333, 0.5304], ["N", 0.0, 0.0, 0.5304], ["N", 0.1667, 0.3333, 0.5304], ["N", 0.3333, 0.6667, 0.5304], ["N", 0.3333, 0.1667, 0.5304], ["N", 0.5, 0.5, 0.5304], ["N", 0.6667, 0.8333, 0.5304], ["N", 0.5, 0.0, 0.5304], ["N", 0.6667, 0.3333, 0.5304], ["N", 0.8333, 0.6667, 0.5304], ["N", 0.8333, 0.1667, 0.5304], ["Ga", 0.0, 0.5, 0.4886], ["Ga", 0.1667, 0.8333, 0.4886], ["Ga", 0.0, 0.0, 0.4886], ["Ga", 0.1667, 0.3333, 0.4886], ["Ga", 0.3333, 0.6667, 0.4886], ["Ga", 0.3333, 0.1667, 0.4886], ["Ga", 0.5, 0.5, 0.4886], ["Ga", 0.6667, 0.8333, 0.4886], ["Ga", 0.5, 0.0, 0.4886], ["Ga", 0.6667, 0.3333, 0.4886], ["Ga", 0.8333, 0.6667, 0.4886], ["Ga", 0.8333, 0.1667, 0.4886], ["N", 0.1667, 0.6667, 0.4749], ["N", 0.3333, 1.0, 0.4749], ["N", 0.1667, 0.1667, 0.4749], ["N", 0.3333, 0.5, 0.4749], ["N", 0.5, 0.8333, 0.4749], ["N", 0.5, 0.3333, 0.4749], ["N", 0.6667, 0.6667, 0.4749], ["N", 0.8333, 1.0, 0.4749], ["N", 0.6667, 0.1667, 0.4749], ["N", 0.8333, 0.5, 0.4749], ["N", 0.0, 0.8333, 0.4749], ["N", 1.0, 0.3333, 0.4749], ["Ga", 0.1667, 0.6667, 0.4331], ["Ga", 0.3333, 1.0, 0.4331], ["Ga", 0.1667, 0.1667, 0.4331], ["Ga", 0.3333, 0.5, 0.4331], ["Ga", 0.5, 0.8333, 0.4331], ["Ga", 0.5, 0.3333, 0.4331], ["Ga", 0.6667, 0.6667, 0.4331], ["Ga", 0.8333, 1.0, 0.4331], ["Ga", 0.6667, 0.1667, 0.4331], ["Ga", 0.8333, 0.5, 0.4331], ["Ga", 0.0, 0.8333, 0.4331], ["Ga", 1.0, 0.3333, 0.4331], ["N", 0.0, 0.5, 0.4194], ["N", 0.1667, 0.8333, 0.4194], ["N", 0.0, 0.0, 0.4194], ["N", 0.1667, 0.3333, 0.4194], ["N", 0.3333, 0.6667, 0.4194], ["N", 0.3333, 0.1667, 0.4194], ["N", 0.5, 0.5, 0.4194], ["N", 0.6667, 0.8333, 0.4194], ["N", 0.5, 0.0, 0.4194], ["N", 0.6667, 0.3333, 0.4194], ["N", 0.8333, 0.6667, 0.4194], ["N", 0.8333, 0.1667, 0.4194], ["Ga", 0.0, 0.5, 0.3776], ["Ga", 0.1667, 0.8333, 0.3776], ["Ga", 0.0, 0.0, 0.3776], ["Ga", 0.1667, 0.3333, 0.3776], ["Ga", 0.3333, 0.6667, 0.3776], ["Ga", 0.3333, 0.1667, 0.3776], ["Ga", 0.5, 0.5, 0.3776], ["Ga", 0.6667, 0.8333, 0.3776], ["Ga", 0.5, 0.0, 0.3776], ["Ga", 0.6667, 0.3333, 0.3776], ["Ga", 0.8333, 0.6667, 0.3776], ["Ga", 0.8333, 0.1667, 0.3776], ["N", 0.1667, 0.6667, 0.3639], ["N", 0.3333, 1.0, 0.3639], ["N", 0.1667, 0.1667, 0.3639], ["N", 0.3333, 0.5, 0.3639], ["N", 0.5, 0.8333, 0.3639], ["N", 0.5, 0.3333, 0.3639], ["N", 0.6667, 0.6667, 0.3639], ["N", 0.8333, 1.0, 0.3639], ["N", 0.6667, 0.1667, 0.3639], ["N", 0.8333, 0.5, 0.3639], ["N", 0.0, 0.8333, 0.3639], ["N", 1.0, 0.3333, 0.3639], ["H", 0.3333, 1.0, 0.3421], ["H", 0.1667, 0.1667, 0.3421], ["H", 0.3333, 0.5, 0.3421], ["H", 0.5, 0.8333, 0.3421], ["H", 0.6667, 0.6667, 0.3421], ["H", 0.6667, 0.1667, 0.3421], ["H", 0.8333, 0.5, 0.3421], ["H", 0.0, 0.8333, 0.3421], ["H", 1.0, 0.3333, 0.3421], ["Ga", 0.001, 0.5006, 0.0008], ["Ga", 0.1666, 0.8314, 0.999], ["Ga", 0.0006, 0.9989, 0.9995], ["Ga", 0.1673, 0.335, 0.9989], ["Ga", 0.3361, 0.6694, 0.9994], ["Ga", 0.3315, 0.167, 0.9986], ["Ga", 0.4999, 0.5019, 0.9993], ["Ga", 0.6695, 0.8354, 0.0009], ["Ga", 0.4984, 0.9981, 0.9994], ["Ga", 0.6638, 0.3295, 0.0015], ["Ga", 0.8348, 0.6618, 0.9997], ["Ga", 0.8356, 0.1658, 0.0006], ["N", 0.169, 0.6678, 0.0133], ["N", 0.3315, 0.0, 0.013], ["N", 0.1662, 0.1673, 0.0129], ["N", 0.3333, 0.5024, 0.0133], ["N", 0.5016, 0.8347, 0.0139], ["N", 0.4974, 0.3339, 0.0134], ["N", 0.6698, 0.6662, 0.0129], ["N", 0.8364, 0.9998, 0.0143], ["N", 0.6662, 0.1624, 0.0136], ["N", 0.8319, 0.4952, 0.0142], ["N", 0.0005, 0.831, 0.0129], ["N", 0.0017, 0.3346, 0.0138], ["Ga", 0.1675, 0.6672, 0.0552], ["Ga", 0.333, 0.0002, 0.0549], ["Ga", 0.1668, 0.167, 0.0548], ["Ga", 0.3331, 0.5003, 0.055], ["Ga", 0.5001, 0.8337, 0.0554], ["Ga", 0.4989, 0.3334, 0.0552], ["Ga", 0.6671, 0.6663, 0.055], ["Ga", 0.8341, 0.0001, 0.0556], ["Ga", 0.6665, 0.1655, 0.0554], ["Ga", 0.8332, 0.4994, 0.0557], ["Ga", 0.0003, 0.8332, 0.055], ["Ga", 0.0007, 0.3335, 0.0553], ["N", 0.0, 0.5, 0.0692], ["N", 0.1667, 0.8333, 0.0692], ["N", 0.0, 0.0, 0.0692], ["N", 0.1667, 0.3333, 0.0692], ["N", 0.3333, 0.6667, 0.0692], ["N", 0.3333, 0.1667, 0.0692], ["N", 0.5, 0.5, 0.0692], ["N", 0.6667, 0.8333, 0.0692], ["N", 0.5, 0.0, 0.0692], ["N", 0.6667, 0.3333, 0.0692], ["N", 0.8333, 0.6667, 0.0692], ["N", 0.8333, 0.1667, 0.0692], ["Ga", 0.0, 0.5, 0.111], ["Ga", 0.1667, 0.8333, 0.111], ["Ga", 0.0, 0.0, 0.111], ["Ga", 0.1667, 0.3333, 0.111], ["Ga", 0.3333, 0.6667, 0.111], ["Ga", 0.3333, 0.1667, 0.111], ["Ga", 0.5, 0.5, 0.111], ["Ga", 0.6667, 0.8333, 0.111], ["Ga", 0.5, 0.0, 0.111], ["Ga", 0.6667, 0.3333, 0.111], ["Ga", 0.8333, 0.6667, 0.111], ["Ga", 0.8333, 0.1667, 0.111], ["N", 0.1667, 0.6667, 0.1247], ["N", 0.3333, 1.0, 0.1247], ["N", 0.1667, 0.1667, 0.1247], ["N", 0.3333, 0.5, 0.1247], ["N", 0.5, 0.8333, 0.1247], ["N", 0.5, 0.3333, 0.1247], ["N", 0.6667, 0.6667, 0.1247], ["N", 0.8333, 1.0, 0.1247], ["N", 0.6667, 0.1667, 0.1247], ["N", 0.8333, 0.5, 0.1247], ["N", 0.0, 0.8333, 0.1247], ["N", 1.0, 0.3333, 0.1247], ["Ga", 0.1667, 0.6667, 0.1665], ["Ga", 0.3333, 1.0, 0.1665], ["Ga", 0.1667, 0.1667, 0.1665], ["Ga", 0.3333, 0.5, 0.1665], ["Ga", 0.5, 0.8333, 0.1665], ["Ga", 0.5, 0.3333, 0.1665], ["Ga", 0.6667, 0.6667, 0.1665], ["Ga", 0.8333, 1.0, 0.1665], ["Ga", 0.6667, 0.1667, 0.1665], ["Ga", 0.8333, 0.5, 0.1665], ["Ga", 0.0, 0.8333, 0.1665], ["Ga", 1.0, 0.3333, 0.1665], ["N", 0.0, 0.5, 0.1802], ["N", 0.1667, 0.8333, 0.1802], ["N", 0.0, 0.0, 0.1802], ["N", 0.1667, 0.3333, 0.1802], ["N", 0.3333, 0.6667, 0.1802], ["N", 0.3333, 0.1667, 0.1802], ["N", 0.5, 0.5, 0.1802], ["N", 0.6667, 0.8333, 0.1802], ["N", 0.5, 0.0, 0.1802], ["N", 0.6667, 0.3333, 0.1802], ["N", 0.8333, 0.6667, 0.1802], ["N", 0.8333, 0.1667, 0.1802], ["Ga", 0.0, 0.5, 0.222], ["Ga", 0.1667, 0.8333, 0.222], ["Ga", 0.0, 0.0, 0.222], ["Ga", 0.1667, 0.3333, 0.222], ["Ga", 0.3333, 0.6667, 0.222], ["Ga", 0.3333, 0.1667, 0.222], ["Ga", 0.5, 0.5, 0.222], ["Ga", 0.6667, 0.8333, 0.222], ["Ga", 0.5, 0.0, 0.222], ["Ga", 0.6667, 0.3333, 0.222], ["Ga", 0.8333, 0.6667, 0.222], ["Ga", 0.8333, 0.1667, 0.222], ["N", 0.1667, 0.6667, 0.2357], ["N", 0.3333, 1.0, 0.2357], ["N", 0.1667, 0.1667, 0.2357], ["N", 0.3333, 0.5, 0.2357], ["N", 0.5, 0.8333, 0.2357], ["N", 0.5, 0.3333, 0.2357], ["N", 0.6667, 0.6667, 0.2357], ["N", 0.8333, 1.0, 0.2357], ["N", 0.6667, 0.1667, 0.2357], ["N", 0.8333, 0.5, 0.2357], ["N", 0.0, 0.8333, 0.2357], ["N", 1.0, 0.3333, 0.2357], ["H", 0.3333, 1.0, 0.2575], ["H", 0.1667, 0.1667, 0.2575], ["H", 0.3333, 0.5, 0.2575], ["H", 0.5, 0.8333, 0.2575], ["H", 0.6667, 0.6667, 0.2575], ["H", 0.6667, 0.1667, 0.2575], ["H", 0.8333, 0.5, 0.2575], ["H", 0.0, 0.8333, 0.2575], ["H", 1.0, 0.3333, 0.2575], ["O", 0.6457, 0.9308, 0.8032], ["O", 0.8009, 0.8787, 0.7004], ["Nb", 0.5166, 0.8392, 0.6604], ["O", 0.1349, 0.2992, 0.8021], ["Sc", 0.9203, 0.4148, 0.7657], ["O", 0.1637, 0.0127, 0.748], ["O", 0.4685, 0.2503, 0.7467], ["Nb", 0.5365, 0.74, 0.8028], ["O", 0.8811, 0.1802, 0.6396], ["O", 0.4201, 0.5149, 0.8049], ["Sc", 0.3336, 0.3595, 0.9345], ["O", 0.0612, 0.4044, 0.7413], ["O", 0.877, 0.2407, 0.7926], ["O", 0.3708, 0.7027, 0.6386], ["Sc", 0.6241, 0.3741, 0.7179], ["O", 0.668, 0.0153, 0.6809], ["O", 0.6871, 0.3527, 0.8671], ["O", 0.6985, 0.997, 0.7409], ["O", 0.9581, 0.0038, 0.8031], ["Nb", 0.3085, 0.3619, 0.8297], ["Nb", 0.971, 0.9319, 0.7219], ["O", 0.5043, 0.7183, 0.7645], ["O", 0.1649, 0.8164, 0.9585], ["O", 0.7784, 0.8813, 0.8558], ["Sc", 0.4579, 0.4015, 0.7704], ["O", 0.1343, 0.3705, 0.9024], ["Nb", 0.5006, 0.167, 0.9374], ["O", 0.6762, 0.8453, 0.9617], ["O", 0.5749, 0.1691, 0.7029], ["Sc", 0.1352, 0.9641, 0.6641], ["O", 0.2013, 0.1778, 0.911], ["O", 0.7706, 0.5786, 0.9083], ["O", 0.1716, 0.6582, 0.9132], ["O", 0.6471, 0.0323, 0.868], ["Sc", 0.349, 0.362, 0.6618], ["O", 0.964, 0.9771, 0.9027], ["O", 0.0041, 0.7786, 0.9127], ["Nb", 0.9469, 0.5968, 0.9319], ["O", 0.8225, 0.8142, 0.7516], ["O", 0.6943, 0.7189, 0.8052], ["Sc", 0.0359, 0.3444, 0.6606], ["O", 0.0611, 0.095, 0.6969], ["O", 0.3205, 0.17, 0.6411], ["O", 0.4493, 0.7969, 0.9055], ["Sc", 0.1339, 0.9847, 0.9309], ["O", 0.8249, 0.6479, 0.6382], ["Nb", 0.8436, 0.7671, 0.8889], ["O", 0.9954, 0.9864, 0.9598], ["O", 0.1565, 0.8433, 0.639], ["Sc", 0.6287, 0.7628, 0.728], ["O", 0.9874, 0.9874, 0.6404], ["Sc", 0.2721, 0.5646, 0.8867], ["O", 0.4089, 0.5341, 0.9075], ["Nb", 0.7781, 0.6262, 0.7705], ["O", 0.3241, 0.1666, 0.9584], ["O", 0.8836, 0.5689, 0.752], ["O", 0.6172, 0.1557, 0.9125], ["Sc", 0.5219, 0.6898, 0.9375], ["O", 0.1414, 0.1932, 0.853], ["O", 0.44, 0.3866, 0.8576], ["Nb", 0.604, 0.8582, 0.8734], ["O", 0.4845, 0.5163, 0.9604], ["O", 0.7616, 0.2883, 0.7392], ["O", 0.0179, 0.5025, 0.8052], ["Sc", 0.837, 0.9945, 0.9386], ["O", 0.4902, 0.9965, 0.6416], ["O", 0.1797, 0.3462, 0.6366], ["O", 0.8004, 0.4814, 0.6913], ["O", 0.9773, 0.4796, 0.6404], ["Nb", 0.7249, 0.1359, 0.7145], ["O", 0.1989, 0.3799, 0.6905], ["Nb", 0.3133, 0.8198, 0.933], ["O", 0.321, 0.983, 0.9169], ["O", 0.255, 0.308, 0.748], ["O", 0.0099, 0.5036, 0.9611], ["O", 0.8548, 0.6277, 0.9615], ["O", 0.6966, 0.8089, 0.9074], ["O", 0.9852, 0.1117, 0.7495], ["O", 0.5022, 0.7481, 0.6943], ["Nb", 0.0625, 0.1803, 0.8881], ["O", 0.4874, 0.3336, 0.6865], ["Nb", 0.0226, 0.3576, 0.8219], ["O", 0.3954, 0.9514, 0.7443], ["Nb", 0.8164, 0.492, 0.6534], ["O", 0.3094, 0.0323, 0.6906], ["O", 0.612, 0.5546, 0.7396], ["Nb", 0.3467, 0.065, 0.7309], ["O", 0.4664, 0.9925, 0.9598], ["Sc", 0.8524, 0.0149, 0.6659], ["O", 0.662, 0.3261, 0.6387], ["O", 0.0276, 0.8372, 0.7], ["Nb", 0.1079, 0.2849, 0.7242], ["Nb", 0.8792, 0.8382, 0.8243], ["O", 0.3631, 0.7084, 0.9597], ["O", 0.8926, 0.4223, 0.913], ["Sc", 0.9978, 0.3365, 0.9387], ["Sc", 0.7775, 0.2417, 0.8849], ["O", 0.6486, 0.4638, 0.7879], ["O", 0.4887, 0.4974, 0.6383], ["O", 0.8889, 0.1595, 0.9083], ["O", 0.9292, 0.2744, 0.8559], ["O", 0.9215, 0.7295, 0.8006], ["O", 0.6281, 0.2888, 0.9633], ["O", 0.4746, 0.7387, 0.8459], ["O", 0.3291, 0.2448, 0.8015], ["O", 0.4969, 0.3264, 0.9142], ["Sc", 0.8139, 0.05, 0.7784], ["Sc", 0.1438, 0.1421, 0.7788], ["O", 0.861, 0.1645, 0.9619], ["O", 0.2144, 0.4659, 0.846], ["O", 0.6731, 0.858, 0.6393], ["O", 0.1703, 0.3453, 0.9594], ["Sc", 0.4774, 0.1608, 0.665], ["Nb", 0.6055, 0.4414, 0.8819], ["O", 0.9698, 0.816, 0.8567], ["O", 0.9115, 0.2209, 0.6974], ["O", 0.6929, 0.6278, 0.8645]]}, "definitions": "The barrier for holes is the channel's valence edge less the insulator's, and that for electrons is the insulator's conduction edge less the channel's. By our own rule, the glass's valence edge passes over one filled level for every 20 anions, which in oxides usually puts it 0.2 to 0.7 eV under the highest, and with nitrogen can put it further. Its conduction edge passes over up to as many empty levels that are spread over fewer than ten atoms.", "run_times": ["r²SCAN and HSE06 on the channel's crystal (4 atoms): 11 s on 16 vCPUs (Intel Xeon).", "melt, quench and vibrations of the glass with PET-MAD, 6 runs (102 atoms): 2,188 to 2,890 s each on 4 vCPUs (AMD EPYC).", "r²SCAN relaxation of the glass in the DFT code, 6 runs (102 atoms): 242 to 482 s each on 16 vCPUs (AMD EPYC).", "levels of the glass in the DFT code, once with HSE06 and twice with dielectric-dependent PBE0, 6 runs (102 atoms): 262 to 445 s each on 16 vCPUs (AMD EPYC, Intel Xeon).", "melt and quench of the insulator on the channel with PET-MAD, 10 runs (285 atoms): 1,416 to 2,450 s each on 16 vCPUs (AMD EPYC).", "r²SCAN relaxation of the stack in the DFT code, 10 runs (375 atoms): 530 to 1,144 s each on 16 vCPUs (AMD EPYC, Intel Xeon)."]}